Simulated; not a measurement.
{"formula": "C12H6N4O2S2", "space_group": "P2_1/c", "property": "relaxed structure and formation energy", "method": {"name": "r²SCAN+rVV10", "program": "dft", "known_error": "On molecular and organic crystals with hydrogen in our tests, none with a Hubbard U, it put 14 formation energies 0.1 eV per atom below their measured enthalpies, and made volumes 5% too small, on average. Its competing phases and elements may have used any of our builds. Put on one zero, their energies agreed within 0.13 meV per atom in nine of ten, but about one magnetic run in fifty ended in another state."}, "notes": ["The hull is built from a list of measured and predicted phases of these elements, in the same method. Most of those were relaxed by a learned potential and then loosely by DFT, which in a few left the potential's cell as it was.", "The formation energy leaves out zero-point energy, which matters with so much hydrogen.", "The cohesive energy is relative to free atoms, and not to free molecules.", "An organic compound can lie far above the hull and still keep, since its bonds change only over high barriers.", "The groups are judged by their atoms' distances, and leave out bonds to metals.", "A label such as C1 counts that element's sites, in the structure's order.", "The formation energy is relative to graphite, H₂ molecules, O₂ molecules, N₂ molecules and orthorhombic S₈.", "Our list of phases has no other structure of this formula, so none was compared.", "In a crystal of molecules, the gap in r²SCAN+rVV10 was typically 35 to 45% narrower than by G₀W₀ in our tests."], "structure": {"cell": {"a": 3.764, "b": 15.518, "c": 9.959, "beta": 96.91}, "sites": [["C", "4e", 0.0894, 0.0351, 0.036], ["C", "4e", 0.0932, 0.1967, 0.4562], ["C", "4e", 0.1505, 0.1079, 0.4757], ["C", "4e", 0.2406, 0.1643, 0.0805], ["C", "4e", 0.245, 0.2447, 0.5651], ["C", "4e", 0.3417, 0.0892, 0.5984], ["H", "4e", 0.0523, 0.7248, 0.1333], ["H", "4e", 0.057, 0.0598, 0.4014], ["H", "4e", 0.4264, 0.0277, 0.6414], ["O", "4e", 0.0298, 0.1161, 0.9879], ["N", "4e", 0.3143, 0.0324, 0.1456], ["N", "4e", 0.4155, 0.1164, 0.1745], ["S", "4e", 0.453, 0.1795, 0.6913]], "relaxed_in": "r²SCAN+rVV10", "before_relaxation": {"source": "a measured one from the Crystallography Open Database", "space_group": "P2_1/c", "cell": {"a": 3.853, "b": 15.665, "c": 10.114, "beta": 97.98}, "sites": [["C", "4e", 0.0902, 0.0346, 0.0363], ["C", "4e", 0.0908, 0.1987, 0.4563], ["C", "4e", 0.1496, 0.1099, 0.4775], ["C", "4e", 0.2421, 0.1628, 0.081], ["C", "4e", 0.2434, 0.2458, 0.5654], ["C", "4e", 0.3399, 0.0922, 0.5988], ["H", "4e", 0.0334, 0.7221, 0.1205], ["H", "4e", 0.0674, 0.0682, 0.4154], ["H", "4e", 0.4017, 0.0373, 0.628], ["O", "4e", 0.0273, 0.1157, 0.9891], ["N", "4e", 0.3173, 0.0312, 0.1433], ["N", "4e", 0.4188, 0.1161, 0.1729], ["S", "4e", 0.4512, 0.1814, 0.6905]]}}, "values": {"formation_energy_eV_per_atom": 0.034, "energy_above_hull_meV_per_atom": 347, "cohesive_energy_eV_per_atom": 5.26, "band_gap_eV": 2.12, "gap_is_direct": true, "least_direct_gap_eV": 2.12, "density_g_per_cm3": 1.74, "volume_Å3_per_atom": 11.1, "magnetic_order": "none", "covalent_groups_of_non_metals_per_formula_unit": {"C12H6N4O2S2": 1}, "dimensions_of_bonding": 0, "is_polar": false, "nearest_neighbours_Å": {"C–H": 1.08, "C–N": 1.3, "C–O": 1.35, "C–C": 1.37, "C–S": 1.7}, "neighbours": {"C1 and C4": "1 N at 1.30 to 1.31 Å, 1 O at 1.35 to 1.36 Å and 1 C at 1.42 to 1.43 Å", "C2 and C3": "1 H at 1.08 Å and 2 C at 1.37 to 1.40 Å (C–C–C 112 to 113°)", "C5": "2 C at 1.38 and 1.42 Å (128° apart) and 1 S at 1.73 Å", "C6": "1 H at 1.08 Å, 1 C at 1.37 Å and 1 S at 1.70 Å (C–C–S 112°)", "H1, H2 and H3": "1 C at 1.08 Å", "O": "2 C at 1.35 and 1.36 Å (102° apart)", "N1 and N2": "1 C at 1.30 to 1.31 Å and 1 N at 1.38 Å (C–N–N 106 to 107°)", "S": "2 C at 1.70 and 1.73 Å (92° apart)"}, "lowest_mixture_of_other_formulas": [{"formula": "C", "share_of_atoms": 0.462}, {"formula": "(NH4)2SO4", "space_group": "Pna2_1", "share_of_atoms": 0.288, "formation_energy_eV_per_atom": -0.92, "structure_is_from": "the Materials Project"}, {"formula": "(NH4)2S5", "space_group": "P2_1/c", "share_of_atoms": 0.144, "formation_energy_eV_per_atom": -0.3, "structure_is_from": "the Materials Project"}, {"formula": "N2", "space_group": "P4_2/mnm", "share_of_atoms": 0.096, "formation_energy_eV_per_atom": -0.047, "structure_is_from": "the Materials Project"}, {"formula": "S", "share_of_atoms": 0.01}], "energy_above_that_mixture_meV_per_atom": 347}, "measured": ["Measured at an unlisted temperature: a = 3.853 Å, b = 15.665 Å, c = 10.114 Å and β = 97.98° (Journal of Materials Chemistry C, 2016; COD 7234771). The relaxed volume is 4.5% smaller. In the measured cell, the relaxed fractional coordinates put every atom but H within 0.05 Å of its measured place, and every H within 0.22 Å. A measured place of H is often rough, above all where it was found with X-rays, which hardly see H and put it too near the atom that it is bonded to."], "notes_on_the_results": {"notes": ["DFT reaches this structure both by itself and after a learned potential has taken the relaxation's first steps. No distortion of lower symmetry was looked for, except any that an order of spins or orbitals brings, so the crystal may be unstable against one.", "The strongest bonds, judged by their lengths, form separate C₁₂H₆O₂N₄S₂ groups, and the shortest contact between those is H–H at 2.27 Å. Between atoms other than H it is O–N at 3.14 Å.", "No moments survive from a start with parallel spins.", "The band gap is direct, at a point near k = (0, 0.47, 0). The conduction bands are as low at the zone-boundary point k = (0, 0.5, 0.5), to within 0.01 eV. Here k is in the reciprocal axes of the conventional cell."]}, "run_times": {"relaxation_and_ground_state": ["The learned potential PET-MAD, first guess at the structure, which DFT may not use (52 atoms): 25 s on 4 vCPUs (AMD EPYC).", "r²SCAN+rVV10 single point, 2 runs (52 atoms, spin-polarised): 13 s (20 k-points) and 14 s (16 k-points) on 16 vCPUs (AMD EPYC).", "r²SCAN+rVV10 relaxation, 5 runs (52 atoms): from 13 s (20 k-points, 2 steps) to 33 s (16 k-points, 13 steps) on 16 vCPUs (AMD EPYC), summing to 1.7 min.", "r²SCAN+rVV10 single point with band energies, 3 runs (52 atoms, 20 k-points): from 8 s (bands at 9 k-points) to 15 s (bands at 40 k-points) on 16 vCPUs (AMD EPYC), summing to 32 s.", "Together these used 45 vCPU-minutes."]}}